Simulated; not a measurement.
{"formula": "Pd8P2Te", "space_group": "C2/m", "property": "plasma frequency and Fermi velocity", "method": {"name": "r²SCAN", "program": "The DFT code and BoltzTraP2 26.3.1", "known_error": "In our tests on 28 metals, its plasma frequencies missed the measured ones by 13% in the median and were mostly too high, most of all in the magnets Fe and FeSn, at 1.7 and 2.6 times the measured."}, "notes": ["BoltzTraP2 interpolated the bands from 2684 irreducible k-points. The sums over the Fermi surface are at 300 K, without spin–orbit coupling. The plasma frequency is Drude's, unscreened. All electrons are taken to have one mean free path λ, which isn't calculated. Correlations that make electrons heavier are left out."], "values": {"plasma_frequency_eV": 3.4, "rms_fermi_velocity_1e5_m_per_s": 4.16, "resistivity_times_mean_free_path_1e-16_ohm_m2": 19.5, "lowest_plasma_frequency_eV": 3.0, "highest_plasma_frequency_eV": 3.74, "resistivity_times_mean_free_path_along_best_axis_1e-16_ohm_m2": 15.6, "resistivity_times_mean_free_path_along_worst_axis_1e-16_ohm_m2": 23.4}, "structure": {"cell": {"a": 15.007, "b": 3.941, "c": 6.275, "beta": 113.21}, "sites": [["Pd", "4i", 0.0941, 0, 0.4746], ["Pd", "4i", 0.1819, 0, 0.9737], ["Pd", "4i", 0.3022, 0, 0.6764], ["Pd", "4i", 0.4555, 0, 0.2462], ["P", "4i", 0.3154, 0, 0.3205], ["Te", "2a", 0, 0, 0]], "relaxed_in": "r²SCAN", "starting_structure": "a calculated one from the Alexandria database"}, "ground_state": {"method": "r²SCAN", "program": "dft", "energy_above_hull_meV_per_atom": 51, "magnetic_order": "none"}, "notes_on_the_results": {"notes": ["The plasma frequency is 3.74 eV at 5° from c, 3.41 along b and 3.00 at 5° from the normal to the bc plane, with a root mean square of 3.40. On their own k-mesh, these sums have 0.39 states per eV and atom at the Fermi level.", "The resistivity times λ is 15.6 × 10⁻¹⁶ Ω m² at 2° from c, 21.1 along b and 23.4 at 2° from the normal to the bc plane, with a harmonic mean of 19.5."]}, "run_times": {"this_property": ["r²SCAN single point with band energies, 9 runs (11 atoms, 300 k-points): from 16 s (bands at 128 k-points) to 46 s (bands at 894 k-points) on 16 vCPUs, summing to 4.5 min.", "BoltzTraP2, band interpolation and Boltzmann transport, 4 runs (11 atoms, 6 bands): from 3 s (128 irreducible k-points) to 32 s (2,684 irreducible k-points) on 4 vCPUs (Intel Xeon), summing to 45 s.", "Together these used 76 vCPU-minutes."]}}